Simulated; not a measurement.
{"formula": "CaRu2Sb2", "space_group": "I4/mmm", "property": "Mössbauer parameters", "of": {"nucleus": "99Ru"}, "method": {"name": "r²SCAN", "program": "dft", "known_error": "In our tests its isomer shifts missed 11 measured ones by 0.06 mm/s on average, of a range of 1.9."}, "notes": ["The parameters are for atoms at rest. Velocities are for the γ ray of 89.4 keV. The coupling is eQVzz, for the excited level's tabulated quadrupole moment Q of +231 mb (Stone, IAEA, INDC(NDS)-0833, 2021).", "The isomer shift is against Ru metal, from the density at the nucleus by a straight line that is fitted to the measured shifts of 11 sites. Four of those are complex ions, which we calculated in salts of our own choice. We haven't compared this nucleus's calculated couplings with measured ones.", "Spin–orbit coupling is left out, which can move the gradients at and beside Sb. In our tests it moved some heavy elements' by next to nothing, and Bi's in Bi₂Se₃ by over half."], "values": {"sites": {"Ru": {"isomer_shift_mm_per_s": -0.69, "quadrupole_coupling_mm_per_s": 0.02, "Vzz_1e21_V_per_m2": 0.25, "asymmetry": 0, "Vzz_axis": "along c"}}}, "structure": {"cell": {"a": 4.422, "c": 11.102}, "sites": [["Ca", "2a", 0, 0, 0], ["Ru", "4d", 0, 0.5, 0.25], ["Sb", "4e", 0, 0, 0.3668]], "relaxed_in": "r²SCAN", "starting_structure": "a calculated one from the Alexandria database"}, "ground_state": {"method": "r²SCAN", "program": "dft", "energy_above_hull_meV_per_atom": 80, "magnetic_order": "none"}, "notes_on_the_results": {"notes": ["By Löwdin's projections, Ru's d orbitals hold 7.69 electrons, and dxy + dx²−y² − (dxz + dyz)/2 − dz² is −0.20, with z along the axis of Vzz. These counts move charge from anions to cations, so they compare only between sites with like neighbours, and to about 0.03 electron. A positive imbalance makes Vzz more positive, but uneven p orbitals, which aren't counted, often outweigh it."]}, "run_times": {"this_property": ["r²SCAN single point with electric field gradients (5 atoms, 4,000 k-points): 11 s on 16 vCPUs (AMD EPYC).", "r²SCAN single point with electric field gradients (5 atoms, 1,600 k-points): 12 s on 4 vCPUs (AMD EPYC).", "r²SCAN single point (5 atoms, 864 k-points): 14 s on 4 vCPUs (AMD EPYC).", "Together these used 4.7 vCPU-minutes."]}}